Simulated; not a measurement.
{"conductor": "Ir (fcc)", "grain_boundary": "asymmetric 52.2° boundary (3 -4 0)/(2 -11 10) (Σ75)", "guest": "O", "series": ["O at the asymmetric 52.2° boundary (3 -4 0)/(2 -11 10) (Σ75) of Ir (fcc)", "1.8 guests per nm² at the asymmetric 52.2° boundary (3 -4 0)/(2 -11 10) (Σ75) of Ir (fcc)"], "method_of_the_energies": "Plane-wave PAW DFT in our DFT code, at 0 K, without vibrations or spin–orbit coupling. The periodic cell has 243 atoms, and two boundaries about 16 Å apart, which an inversion makes alike. r²SCAN relaxed its atoms (to 0.015 eV/Å, on a coarser mesh, and without the program's test for saddles) and its third vector. The energies are single points on a mesh of 18 k-points in the whole zone, in a single layer along the normal, with a Gaussian smearing of 0.15 eV extrapolated to none, and with the search for lower electronic states on. Those in PBEsol and RPBE are on r²SCAN's structures, scaled evenly to each method's own bulk volume. The plane waves fade out smoothly around 570 eV in r²SCAN, 510 eV in PBEsol and 510 eV in RPBE. The segregation energy is the mean cost of moving a guest to the boundary from the perfect crystal, so a negative one favours the boundary. In the perfect crystal the guest has the lowest of 4 forms that r²SCAN relaxed, in holes that a learned potential proposed or in an atom's place. That cell is fixed, and has 144 sites and 70 k-points. Any of the host's atoms that are gained or lost count at the bulk's energy. The clean boundary has the same cutoffs and k-points.", "method_of_the_resistance": "Landauer transmission at zero bias between two semi-infinite perfect crystals, from plane-wave PAW DFT in our DFT code, in r²SCAN, PBEsol, LAK (the meta-GGA of Lebeda, Aschebrock and Kümmel) and PBEsol+SOC (with spin–orbit coupling), all on one structure. The junction's potential comes from a slab of 356 atoms, with about 15 Å or more of each crystal, k-points that span 38 Å or more, a Gaussian smearing of 0.1 eV and no search for lower electronic states. Each crystal's potential comes from a bulk run of its own. The plane waves fade out smoothly around 570 eV in r²SCAN, 510 eV in PBEsol, 570 eV in LAK and 510 eV in PBEsol+SOC. The conductance per area, G, is averaged over the electrons' energies at 300 K, with the atoms at rest, and is summed over 42 inequivalent k-points in r²SCAN, on a fixed mesh of 10×8. With G₁ and G₂ the perfect crystals' ballistic conductances, the specific resistance is 1/G − (1/G₁ + 1/G₂)/2, a formula that takes the arriving electrons' directions to be randomised. 1 fΩ m² is 10⁻¹⁵ Ω m². The junction is one boundary of the periodic cell, cut midway to the next on each side, and not relaxed again. The program's second, refined self-consistent run was left out.", "structure_found_by": "The clean boundary is the lowest that r²SCAN relaxed after a search on learned potentials. Each of its repeats was given 2 guests. 2 independent searches, and one more from their best, made 4,204 trials on the learned NEP89 and PET-MAD-XS, many with annealing, that varied the guests' places and the host's atoms. The learned PET-MAD ranked the best, and another learned potential annealed the lowest again. r²SCAN relaxed 10 candidates, and this is the lowest that ended soundly, as the relaxation's mesh ranked them. No larger repeat was tried, and the search kept the boundary to a layer about 10 Å thick. The host could rebuild, so the added resistance includes any change of the host's own form, and the segregation energy any gain that the clean boundary's search had missed.", "tests": "For three lone O and C atoms at such boundaries in Ru and Cu, finer meshes at the boundary changed the segregation energy by at most 0.025 eV (2.5%). A finer sum over k-points, with 15 Å of each crystal in place of 11, changed the added resistance by at most 3% of itself. Thicker grains weren't tested with a guest. Without one, grains about 1.7 times as thick changed the resistance by 7% in MoSi2, by 4% in Cu and by under 2% in seven other conductors. On 15 ordered grain boundaries in 11 conductors, 25 Å of each crystal in the slab changed the resistance by at most 0.5%. As a second code, SIESTA with TBtrans repeated 21 of our smaller general boundaries and faults in PBEsol, on the same structures and by the same formula. Of those, 9 had guests, and all were drawn at random. Our DFT code's whole resistance differed from SIESTA's by a median 0.9%, and by at most 19%.", "lab_check": "We found no usable measurement of what a known amount of an impurity adds to a boundary's resistance. On elemental metals' clean boundaries this method missed its lab check, as in earlier studies, since real polycrystals resisted up to several times as much. These energies haven't been compared with measurements.", "geometry": {"chosen": "At random, from the boundaries with unlike planes on the two sides that fit a small periodic cell, are turned by over 15° and lie over 10° from a symmetric one, leaving out those near Σ3 to Σ11. It stands for a general boundary, but isn't a draw from a real film's.", "lower grain": {"plane": "(3 -4 0)", "along_x": "[4 3 1]"}, "upper grain": {"plane": "(2 -11 10)", "along_x": "[5 0 -1]"}, "disorientation_deg": 52.2, "that_smallest_equivalent_rotation's_axis_from_the_boundary's_normal_deg": 90, "sigma": 75, "largest_strain_of_either_grain_in_the_plane_percent": 0.0, "r²SCAN_lattice_constants_A": [3.845, 3.845, 3.845]}, "doubts": ["Some of these results are doubtful; see the notes after them."], "guests_per_nm2": 1.8, "segregation_energy_eV": {"r²SCAN": -2.11, "PBEsol": -2.23, "RPBE": -1.98}, "resistance": {"r²SCAN": {"specific_resistance_fOhm_m2": 0.653, "conductance_per_fOhm_m2": 0.8717, "perfect_crystal's_ballistic_conductance_per_fOhm_m2": {"lower grain": 2.04, "upper grain": 2.01}, "percent_of_channels_reflected": {"lower grain": 57.3, "upper grain": 56.6}, "percent_that_must_reflect_for_want_of_a_channel_at_the_same_wavevector_of_this_cell": {"lower grain": 4.0, "upper grain": 3.0}, "change_in_the_resistance_on_every_other_k_point_percent": -0.3}, "PBEsol": {"specific_resistance_fOhm_m2": 0.637, "conductance_per_fOhm_m2": 0.8883, "perfect_crystal's_ballistic_conductance_per_fOhm_m2": {"lower grain": 2.06, "upper grain": 2.03}, "percent_of_channels_reflected": {"lower grain": 56.9, "upper grain": 56.2}, "percent_that_must_reflect_for_want_of_a_channel_at_the_same_wavevector_of_this_cell": {"lower grain": 4.0, "upper grain": 3.0}, "change_in_the_resistance_on_every_other_k_point_percent": 0.0}, "LAK": {"specific_resistance_fOhm_m2": 0.685, "conductance_per_fOhm_m2": 0.8417, "perfect_crystal's_ballistic_conductance_per_fOhm_m2": {"lower grain": 2.01, "upper grain": 1.97}, "percent_of_channels_reflected": {"lower grain": 58.0, "upper grain": 57.3}, "percent_that_must_reflect_for_want_of_a_channel_at_the_same_wavevector_of_this_cell": {"lower grain": 4.0, "upper grain": 3.0}, "change_in_the_resistance_on_every_other_k_point_percent": -0.4}, "PBEsol+SOC": {"specific_resistance_fOhm_m2": 0.678, "conductance_per_fOhm_m2": 0.8371, "perfect_crystal's_ballistic_conductance_per_fOhm_m2": {"lower grain": 1.95, "upper grain": 1.92}, "percent_of_channels_reflected": {"lower grain": 57.0, "upper grain": 56.5}, "percent_that_must_reflect_for_want_of_a_channel_at_the_same_wavevector_of_this_cell": {"lower grain": 4.0, "upper grain": 3.0}, "change_in_the_resistance_on_every_other_k_point_percent": 0.0}}, "its_range_across_methods_as_percent_of_their_mean": 7.4, "resistivity_that_one_such_boundary_across_a_line_every_10_nm_would_add_uOhm_cm": {"r²SCAN": 6.53, "PBEsol": 6.37, "LAK": 6.85, "PBEsol+SOC": 6.78}, "the_clean_boundary": {"r²SCAN_energy_J_m2": 1.83, "specific_resistance_fOhm_m2": {"r²SCAN": 0.587, "PBEsol": 0.573, "LAK": 0.616, "PBEsol+SOC": 0.612}}, "added_resistance": {"fOhm_m2": {"r²SCAN": 0.066, "PBEsol": 0.064, "LAK": 0.07, "PBEsol+SOC": 0.066}, "as_percent_of_the_clean": {"r²SCAN": 11.3, "PBEsol": 11.2, "LAK": 11.3, "PBEsol+SOC": 10.8}, "agreement": "Every method has the resistance rise.", "fOhm_m2_on_every_other_k_point": {"r²SCAN": 0.064, "PBEsol": 0.063, "LAK": 0.066, "PBEsol+SOC": 0.067}}, "the_boundary": {"about": "In r²SCAN, against the perfect crystal with as many atoms. An atom is disturbed if its dozen or so nearest neighbours lie, as a root mean square, over 0.27 Å from their places on either side. Those counts, the distances and the holes are of the host's atoms alone. A guest's neighbours reach to 1.25 times its shortest bond to another element, allowing for the atoms' sizes.", "guests": [{"height_over_the_boundary's_plane_A": 0.7, "neighbours_A": [["Ir", 1.97], ["Ir", 2.01], ["Ir", 2.03]], "Voronoi_volume_A3": 13.7, "Bader_charge_e": -0.88}, {"height_over_the_boundary's_plane_A": -0.9, "neighbours_A": [["Ir", 1.91], ["Ir", 1.94], ["Ir", 1.97]], "Voronoi_volume_A3": 13.6, "Bader_charge_e": -0.9}], "the_guest_in_the_bulk": {"sort": "in an atom's place", "neighbours_A": [["Ir", 1.98], ["Ir", 1.98], ["Ir", 1.98]], "Voronoi_volume_A3": 13.6, "Bader_charge_e": -0.85}, "with_the_guests": {"repeat's_area_A2": 110.9, "excess_volume_A3_per_A2": 0.52, "disturbed_atoms_per_nm2": 38.8, "thickness_of_their_layer_A": 7.3, "change_in_pairs_within_3.28_A_per_nm2": {"Ir–Ir": -28.9}, "shortest_distances_A": {"Ir–Ir": {"here": 2.51, "in_the_bulk": 2.72}}, "roomiest_hole's_distance_to_its_atoms_A": {"here": 2.44, "in_the_bulk": 1.92}}, "clean": {"repeat's_area_A2": 110.9, "excess_volume_A3_per_A2": 0.33, "disturbed_atoms_per_nm2": 36.1, "thickness_of_their_layer_A": 7.7, "change_in_pairs_within_3.28_A_per_nm2": {"Ir–Ir": -25.3}, "shortest_distances_A": {"Ir–Ir": {"here": 2.49, "in_the_bulk": 2.72}}, "roomiest_hole's_distance_to_its_atoms_A": {"here": 2.28, "in_the_bulk": 1.92}}}, "structure": {"repeat_in_the_plane_A": [[9.8028, 0.0, 0.0], [2.2622, 11.3109, 0.0]], "lower_crystal": {"fills_the_heights_below_A": 0.0, "vectors_A": [[0.7541, 3.7703, 0.0], [-9.0487, 3.7703, 0.0], [-2.6392, 0.5278, 0.3845]], "atoms_A": [["Ir", 2.828, 7.277, -0.192]]}, "atoms_between_A": [["Ir", 9.24, 4.038, 0.187], ["Ir", 9.992, 7.798, 0.193], ["Ir", 8.487, 0.268, 0.205], ["Ir", 5.847, 0.799, 0.556], ["Ir", 7.358, 8.326, 0.571], ["Ir", 6.599, 4.558, 0.578], ["Ir", 3.191, 1.313, 0.939], ["Ir", 3.951, 5.096, 0.96], ["Ir", 4.716, 8.855, 0.971], ["Ir", 2.067, 9.389, 1.322], ["Ir", 0.571, 1.847, 1.354], ["Ir", 1.321, 5.611, 1.357], ["Ir", 7.731, 2.378, 1.717], ["Ir", 8.49, 6.15, 1.72], ["Ir", 9.238, 9.916, 1.732], ["Ir", 5.079, 2.903, 2.088], ["Ir", 5.839, 6.673, 2.108], ["Ir", 6.6, 10.44, 2.128], ["Ir", 3.19, 7.207, 2.488], ["Ir", 3.951, 10.956, 2.498], ["Ir", 2.449, 3.443, 2.515], ["Ir", 10.36, 7.737, 2.877], ["Ir", 8.86, 0.196, 2.889], ["Ir", 9.616, 3.953, 2.898], ["Ir", 6.987, 4.525, 3.233], ["Ir", 6.216, 0.707, 3.264], ["Ir", 7.754, 8.256, 3.282], ["Ir", 3.557, 1.245, 3.628], ["Ir", 4.341, 5.053, 3.638], ["Ir", 5.068, 8.774, 3.651], ["Ir", 0.949, 1.763, 4.032], ["Ir", 2.407, 9.302, 4.054], ["Ir", 1.702, 5.512, 4.093], ["Ir", 8.879, 6.057, 4.404], ["Ir", 8.122, 2.311, 4.409], ["Ir", 9.589, 9.845, 4.436], ["Ir", 5.479, 2.848, 4.722], ["Ir", 6.257, 6.644, 4.784], ["Ir", 6.98, 10.329, 4.835], ["Ir", 4.259, 10.797, 5.134], ["Ir", 2.869, 3.352, 5.202], ["Ir", 3.557, 7.15, 5.241], ["Ir", 10.748, 7.581, 5.534], ["Ir", 9.203, 0.193, 5.571], ["Ir", 10.077, 3.766, 5.67], ["Ir", 7.384, 4.409, 5.878], ["Ir", 6.525, 0.712, 5.898], ["Ir", 8.112, 8.257, 6.095], ["Ir", 4.797, 4.956, 6.224], ["Ir", 4.081, 1.262, 6.225], ["Ir", 5.496, 8.67, 6.306], ["Ir", 2.448, 9.355, 6.725], ["O", 2.462, 0.382, 6.82], ["Ir", 2.148, 5.322, 6.951], ["Ir", 9.305, 5.857, 7.017], ["Ir", 8.395, 2.258, 7.06], ["Ir", 6.563, 6.51, 7.401], ["Ir", 3.641, 3.252, 7.767], ["Ir", 9.965, 10.855, 7.777], ["Ir", 10.205, 8.156, 7.962], ["Ir", 6.234, 3.568, 8.044], ["Ir", 1.013, 2.869, 8.141], ["O", 6.746, 10.599, 8.341], ["Ir", 1.353, 0.104, 8.355], ["Ir", 5.437, 1.072, 8.463], ["Ir", 4.14, 8.698, 8.466], ["Ir", 4.344, 5.971, 8.59], ["Ir", 8.041, 9.181, 8.791], ["Ir", 8.658, 3.939, 9.144], ["Ir", 8.33, 6.61, 9.227], ["Ir", 9.029, 1.211, 9.363], ["Ir", 11.701, 9.774, 9.456], ["Ir", 2.209, 7.095, 9.556], ["Ir", 2.505, 4.479, 9.736], ["Ir", 2.97, 1.764, 9.798], ["Ir", 5.546, 10.391, 9.945], ["Ir", 6.017, 7.648, 9.985], ["Ir", 6.379, 5.009, 10.22], ["Ir", 6.74, 2.345, 10.349], ["Ir", 9.383, 10.952, 10.391], ["Ir", 9.776, 8.25, 10.629], ["Ir", 10.138, 5.549, 10.768], ["Ir", 0.698, 2.878, 10.85], ["Ir", 1.095, 0.173, 10.99], ["Ir", 3.768, 8.755, 11.1], ["Ir", 4.099, 6.083, 11.246], ["Ir", 4.462, 3.421, 11.357], ["Ir", 4.859, 0.748, 11.403], ["Ir", 7.482, 9.367, 11.562], ["Ir", 7.882, 6.666, 11.793], ["Ir", 8.254, 3.978, 11.872], ["Ir", 8.611, 1.278, 12.002], ["Ir", 11.272, 9.903, 12.136], ["Ir", 1.858, 7.216, 12.27], ["Ir", 2.233, 4.528, 12.402], ["Ir", 2.592, 1.838, 12.499], ["Ir", 5.232, 10.446, 12.61], ["Ir", 5.618, 7.768, 12.769], ["Ir", 5.998, 5.084, 12.892], ["Ir", 6.357, 2.397, 13.001], ["Ir", 9.001, 11.01, 13.131], ["Ir", 9.385, 8.332, 13.288], ["Ir", 9.765, 5.639, 13.431], ["Ir", 10.139, 2.942, 13.541], ["Ir", 0.708, 0.258, 13.672], ["Ir", 3.346, 8.884, 13.8], ["Ir", 3.736, 6.189, 13.93], ["Ir", 4.116, 3.492, 14.048], ["Ir", 4.488, 0.801, 14.143], ["Ir", 7.126, 9.433, 14.283], ["Ir", 7.497, 6.751, 14.457], ["Ir", 7.874, 4.05, 14.544], ["Ir", 8.25, 1.355, 14.689], ["Ir", 10.896, 9.989, 14.835], ["Ir", 1.471, 7.298, 14.953], ["Ir", 1.85, 4.6, 15.071], ["Ir", 2.226, 1.909, 15.189], ["Ir", 4.863, 10.535, 15.315], ["Ir", 5.242, 7.85, 15.447], ["Ir", 5.619, 5.159, 15.591], ["Ir", 6.0, 2.459, 15.702], ["Ir", 8.635, 11.087, 15.84]], "upper_crystal": {"fills_the_heights_above_A": 15.904, "vectors_A": [[9.8028, 0.0, 0.0], [2.2622, 11.3109, 0.0], [0.377, -2.6895, 0.1282]], "atoms_A": [["Ir", 6.372, -0.224, 15.84]]}}, "notes_on_the_results": {"doubts": ["The host has changed its form, which the added resistance includes. With the guests taken out again, r²SCAN relaxes it to 0.86 eV a repeat above the clean form, where it has 0.614 fΩ m² against the clean form's 0.587."]}, "run_times": ["search for the boundary's low forms, on the learned potentials NEP89, PET-MAD-XS and PET-MAD, 3 runs: 3,900 to 4,042 s each on 32 vCPUs (AMD EPYC, Intel Xeon).", "anneals by molecular dynamics, and relaxations with a learned potential, and not DFT (243 atoms): 531 s on one shared H100.", "r²SCAN relaxation of a form of the boundary, in our DFT code, 10 runs (243 atoms): 21 to 32 s each on one H200.", "r²SCAN relaxation of the clean boundary, in our DFT code (239 atoms): 13 s on one H200.", "relaxations of the guest in the perfect crystal's holes, on the learned potential PET-MAD (145 atoms): 149 s on 32 vCPUs (AMD EPYC).", "r²SCAN relaxation of the guest in the perfect crystal, in our DFT code, 4 runs (144 to 145 atoms): 18 to 30 s each on one H200.", "r²SCAN single point of the perfect supercell, in our DFT code, 2 runs (144 atoms): 12 to 70 s each on one H200.", "r²SCAN single point of the guest in the perfect crystal, in our DFT code (144 atoms): 111 s on one H200.", "PBEsol relaxation of the bulk, in our DFT code (1 atoms): 6 s on 16 vCPUs (AMD EPYC).", "PBEsol single point of the guest in the perfect crystal, in our DFT code (144 atoms): 69 s on one H200.", "PBEsol single point of the perfect supercell, in our DFT code (144 atoms): 47 s on one H200.", "RPBE relaxation of the bulk, in our DFT code (1 atoms): 9 s on 16 vCPUs (AMD EPYC).", "RPBE single point of the guest in the perfect crystal, in our DFT code (144 atoms): 69 s on one H200.", "RPBE single point of the perfect supercell, in our DFT code (144 atoms): 40 s on one H200.", "r²SCAN single point of the bicrystal with its guests, in our DFT code (243 atoms): 99 s on one H200.", "r²SCAN single points of the grains' perfect crystals, in our DFT code (1 atoms): 13 s on one H200.", "PBEsol single point of the bicrystal with its guests, in our DFT code (243 atoms): 50 s on one H200.", "PBEsol single points of the grains' perfect crystals, in our DFT code (1 atoms): 9 s on one H200.", "RPBE single point of the bicrystal with its guests, in our DFT code (243 atoms): 56 s on one H200.", "RPBE single points of the grains' perfect crystals, in our DFT code (1 atoms): 13 s on one H200.", "r²SCAN single point of the bicrystal, in our DFT code (239 atoms): 85 s on one H200.", "PBEsol single point of the bicrystal, in our DFT code (239 atoms): 45 s on one H200.", "RPBE single point of the bicrystal, in our DFT code (239 atoms): 49 s on one H200.", "r²SCAN transmission in our DFT code, 3 runs (354 to 356 atoms): 348 to 355 s each on one H200.", "PBEsol transmission in our DFT code, 2 runs (354 to 356 atoms): 281 to 287 s each on one H200.", "LAK transmission in our DFT code, 2 runs (354 to 356 atoms): 348 to 367 s each on one H200.", "transmission in our DFT code, with no result as it ran out of memory, 2 runs: 138 to 141 s each on one H200.", "PBEsol+SOC transmission in our DFT code, in which at least one calculation stopped for want of memory, 2 runs: 6 to 7 s each on 32 vCPUs (AMD EPYC, Intel Xeon).", "PBEsol+SOC transmission in our DFT code, 2 runs (354 to 356 atoms): 4,566 to 6,300 s each on one H100.", "r²SCAN relaxation of the boundary with its guests taken out again, in our DFT code (239 atoms): 27 s on one H200."]}